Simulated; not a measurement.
{"formula": "AgCrTiS4", "space_group": "Cm", "property": "effective masses", "method": {"name": "r²SCAN without spin–orbit coupling or phonons, as the bare bands' conductivity masses, averaged over each edge's carriers at 300 K", "program": "The DFT code and BoltzTraP2 26.3.1", "known_error": "We have no test on magnets, whose masses depend strongly on the functional."}, "notes": ["A carrier's mass is the harmonic mean over directions.", "The distance to the next band is the least at one k-point, among the states within 0.1 eV of the edge.", "The moments are held in their order, which a real crystal may have lost at 300 K. Another order, even of nearly the same energy, can halve or double a heavy mass.", "The remaining notes are on the crystal's structure and ground state.", "r²SCAN can choose the wrong magnetic order, or give one to a crystal that really has none."], "caution": "Some of these results are doubtful; see the notes after them.", "structure": {"cell": {"a": 14.007, "b": 3.484, "c": 5.982, "beta": 114.79}, "sites": [["Ag", "2a", 0, 0, 0], ["Cr", "2a", 0.2523, 0, 0.2697], ["Ti", "2a", 0.7474, 0, 0.7314], ["S", "2a", 0.1362, 0, 0.48], ["S", "2a", 0.3532, 0, 0.0296], ["S", "2a", 0.6485, 0, -0.0042], ["S", "2a", 0.8617, 0, 0.5324]], "relaxed_in": "r²SCAN", "starting_structure": "a calculated one from the Materials Project"}, "values": {"electron_mass_mₑ": 0.75, "electron_masses_by_direction_mₑ": {"along b": 0.36, "at 22° from [101]": 0.88, "at 22° from c": 17}, "electron_density_of_states_mass_mₑ": 1.4, "effective_density_of_conduction_states_at_300_K_per_cm3": 4.3e+19, "distance_to_the_next_conduction_band_of_its_spin_eV": 0.07, "hole_mass_mₑ": 0.76, "hole_masses_by_direction_mₑ": {"at 14° from the normal to the ab plane": 0.4, "along b": 1.3, "at 14° from a": 1.6}, "hole_density_of_states_mass_mₑ": 2.0, "effective_density_of_valence_states_at_300_K_per_cm3": 6.9e+19, "distance_to_the_next_valence_band_of_its_spin_eV": 0.04}, "ground_state": {"method": "r²SCAN", "program": "dft", "energy_above_hull_meV_per_atom": 13, "magnetic_order": "antiferromagnetic"}, "notes_on_the_results": {"notes": ["The gap of these bands, 0.51 eV, is well under HSE06's, 1.01, but HSE06 can overstate the gaps of such compounds, so either may be the nearer.", "The real crystal may be a metal, without these band edges.", "The magnetic cell is twice as large as the crystal's primitive cell. That folds the bands, so the next band can be the same one, brought from another wavevector.", "The remaining notes are on the crystal's structure and ground state.", "Another structure of this formula, one from the Materials Project in space group I2_12_12_1, lies 9 meV per atom below the crystal.", "Without a U, the gap in r²SCAN of a compound with moments on an open d shell can be several times too narrow."]}, "run_times": {"this_property": ["r²SCAN single point with band energies, 7 runs (14 atoms, 288 k-points, spin-polarised): from 19 s (bands at 1 k-point) to 86 s (bands at 320 k-points) on 16 vCPUs (AMD EPYC), summing to 6.9 min.", "BoltzTraP2, band interpolation and Boltzmann transport (14 atoms, 12 bands, 612 irreducible k-points): 41 s on 4 vCPUs (AMD EPYC).", "Together these used 1.9 vCPU-hours."]}}